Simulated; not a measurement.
{"formula": "Na2MnGeBr6", "space_group": "R3", "property": "Bader charges", "method": {"name": "r²SCAN+U+rVV10 (U = 1.7 eV on Mn), with Bader's analysis of the density", "program": "our DFT code", "known_error": "In our tests on over 100 crystals, our DFT code's and VASP's mean charges of an element differed by 0.01 e in the median, and by about 0.3 e at most, in perchlorates, where our DFT code's match a calculation with all the electrons."}, "notes": ["A Bader charge is not an oxidation state: in a salt it's usually smaller, and in an alloy it also counts how the atoms share the space.", "Our own script averages the atoms' charges, and gives any maximum of the density on a bond between two like atoms of a non-metal or metalloid to those atoms.", "The remaining notes are on the crystal's structure and ground state.", "In our tests on five chlorides and bromides, the gap in r²SCAN with a U was up to 1.5 eV too narrow.", "r²SCAN+U+rVV10 can choose the wrong magnetic order, or give one to a crystal that really has none."], "structure": {"cell": {"a": 7.108, "c": 19.017}, "sites": [["Na", "3a", 0, 0, 0], ["Na", "3a", 0, 0, 0.4957], ["Mn", "3a", 0, 0, 0.6951], ["Ge", "3a", 0, 0, 0.1967], ["Br", "9b", 0.0008, 0.3679, 0.434], ["Br", "9b", 0.0439, 0.6957, 0.2708]], "relaxed_in": "r²SCAN+U+rVV10 (U = 1.7 eV on Mn)", "starting_structure": "a calculated one from the Alexandria database"}, "values": {"mean_charges_e": {"Na": 0.87, "Mn": 1.36, "Ge": 1.03, "Br": -0.69}, "mean_basin_volumes_Å3": {"Na": 9.5, "Mn": 12.5, "Ge": 17.9, "Br": 37.7}}, "ground_state": {"method": "r²SCAN+U+rVV10", "program": "our DFT code", "energy_above_hull_meV_per_atom": 39, "magnetic_order": "antiferromagnetic"}, "run_times": {"this_property": ["Our DFT code, r²SCAN+U+rVV10 single point with Bader charges (20 atoms, 100 k-points, spin-polarised): 2.1 min on 16 vCPUs (Intel Xeon)."]}}